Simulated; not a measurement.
{"molecule": "IrH2F", "what": "How fluorodihydridoiridium ionises, takes up an electron and breaks into ions, in the gas", "formula": "H2FIr", "about": "Each species is calculated as one molecule in vacuum, in its lowest form found. Molecules are chosen to fill series, and some have never been made.", "series": ["The ions of MH2F, in the gas", "The ions of IrH2X, in the gas", "The ions of IrHₙF, in the gas", "The ions of IrH₃₋ₙFₙ, in the gas", "The ions of IrH2Fₙ, in the gas", "Ions by the loss of H from MH2F, in the gas", "Ions by the loss of H from IrH2X, in the gas", "Ions by the loss of H from IrH₃₋ₙFₙ, in the gas", "Ions by the loss of H from IrH2Fₙ, in the gas", "Ions by the loss of F from MH2F, in the gas", "Ions by the loss of X from IrH2X, in the gas", "Ions by the loss of F from IrHₙF, in the gas", "Ions by the loss of F from IrH₃₋ₙFₙ, in the gas"], "method": {"program": "PySCF 2.15.1, with density fitting. Our own code converges most of its orbitals, by direct minimisation, moves the atoms, and does some of its sums in a faster order.", "structures": "Relaxed in ωB97X-D3(BJ) and def2-TZVP (def2-SVP on C and H past 12 atoms), with core potentials beyond Kr, and with diffuse s and p functions for an anion. Differences of its forces gave the harmonic vibrations. Hirshfeld's charges and spins rest on spherical, spin-restricted Hartree–Fock atoms in their ground configurations, with fractional fillings.", "search": "A neutral's shapes, conformers and spins were searched with the learned potential OrbMol-v2, and then with DFT. Each ion was relaxed in its likely spins, first in def2-SVP, from the neutral's structure, from forms that the potential proposed and, with up to 8 atoms, from stretched and bent ones. It's the lowest form that any start reached, even if its bonds changed. Other isomers weren't searched for, and may lie lower.", "energies": "Differences of single points on those structures, with all electrons and scalar relativity (X2C), in x2c-TZVPPall with diffuse s, p and d functions (on H, x2c-TZVPall with a diffuse s). Each electronic state is the lowest found in ωB97X-D3(BJ), and the other methods start from it. Open shells are unrestricted, and so is a singlet where that was found to lower it. The main method is ωB97M-V, whose VV10 term is added after convergence, and B2GP-PLYP is a double hybrid. Each species has the spin that is lowest in ωB97M-V, unless all three other functionals put another lower. PBE0, and r²SCAN more so, tend to spread a hole or an extra electron too widely, which makes such ions too stable. An anion counts only if it holds its electron, in ωB97M-V and at its own structure, since the energy of one that doesn't depends on the basis.", "CCSD(T)": "On BHandHLYP's determinant of the same state, in x2c-QZVPPall with diffuse s to f functions (on H, x2c-TZVPPall with diffuse s and p). The empty orbitals are cut to the natural ones with fillings over about 10⁻⁴, and MP2 adds the rest. The valence is correlated, with the outer core of groups 1 to 12 and the filled d shell of groups 13 and 14. It isn't extrapolated to a complete basis.", "shared_terms": "Every method's value includes the same spin–orbit shift, from two-component X2C with Boettger's screening, in a split-valence basis, with 30% exact and 70% non-collinear Slater exchange, whose spin part is scaled where a transition metal's spin would otherwise change. In tests that scaling itself lowered a state by up to 0.14 eV (2% of an ionisation energy), and which states had it isn't recorded. The shift can also miss much of a degenerate level's lowering, which matters most in small radicals of heavy metals. Adiabatic values and thresholds are for 0 K, with the same unscaled zero-point energies. Vertical ones have none. An affinity is positive where the anion lies below the neutral."}, "checks_against_measurements": ["On 24 measured vertical ionisation energies of transition metals' compounds (d⁰ and d¹⁰ halides and oxides, metallocenes and two carbonyls), ωB97M-V is off by a mean of 0.22 eV (2.3%), which passes the limit of 5% that was set beforehand, as do its trends. It had no case like this one, so this counts as unchecked.", "On 23 measured adiabatic ionisation energies of transition metals' compounds (small oxides, carbonyls, Cp compounds and three monofluorides), ωB97M-V is off by a mean of 0.22 eV (2.9%), which passes the limit of 5% that was set beforehand, as do its trends. It had no case like this one, so this counts as unchecked.", "On 36 measured adiabatic electron affinities of transition metals' compounds (mostly oxides and carbonyls, with only two halides), ωB97M-V is off by a mean of 0.20 eV (9.8%), which passes the limit of 12% that was set beforehand, as do its trends. It had no case like this one, so this counts as unchecked.", "On 14 measured vertical detachment energies (two thirds of them of metal halides' closed-shell anions), ωB97M-V is off by a mean of 0.13 eV (2.7%), but that is too few to judge. It gave no value for 1 more. Its mean signed error is -2.0%, and its largest is 0.22 eV. Its differences between related molecules are 17% off, and 5 of the 5 that are clearly not zero have the right sign. The other methods' mean errors are PBE0-D3(BJ) 11.1% on 14, r²SCAN-D4 15.0% on 14, B2GP-PLYP-D3(BJ) 5.4% on 14, CCSD(T) 1.2% on 14.", "On 16 measured thresholds of dissociative ionisation (of halomethanes, three hydrides and three carbonyls), ωB97M-V is off by a mean of 0.25 eV (2.1%), which passes the limit of 3% that was set beforehand, as do its trends. It had no case like this one, so this counts as unchecked.", "Vertical affinities and the other thresholds have no check of their own."], "check_of_the_search": "120 of these molecules, of up to 25 atoms, were drawn at random and calculated again from other starts, with twice the search. Of 63 main-group ones, 59 kept their ionisation energies and adiabatic affinity within 0.05 eV (about 0.5% of an ionisation energy), and in 1 a value changed by over 0.2 eV or only one search found the ion. Of 57 with a transition metal, 54 kept their ionisation energies and adiabatic affinity within 0.05 eV (about 0.5% of an ionisation energy), and in none a value changed by over 0.2 eV or only one search found the ion.", "check_in_a_second_code": "Psi4 1.11 repeated ωB97M-V's single points for 56 small molecules drawn at random, from its own first guess and with no search for the electronic state. Of 99 adiabatic ionisation energies and affinities, 88 agree within 0.02 eV (about 0.2% of an ionisation energy, or 1% of an affinity), and 9 differ by over 0.1 eV. In 8 of those Psi4's total energies are the higher, as they would be if it stopped in a higher state. The median difference is 0.3 meV. ", "doubts": ["Some of these results are doubtful; see the notes after them."], "ionisation": {"vertical_ionisation_energy": {"eV": {"ωB97M-V": 9.6, "PBE0-D3(BJ)": 9.54, "r²SCAN-D4": 9.45, "B2GP-PLYP-D3(BJ)": 9.63, "CCSD(T)": 9.63}, "agreement": "They agree on its sign, and span 0.18 eV (2% of ωB97M-V's).", "of_which_eV": {"spin–orbit": -0.24}}, "adiabatic_ionisation_energy": {"eV": {"ωB97M-V": 9.48, "PBE0-D3(BJ)": 9.42, "r²SCAN-D4": 9.37, "B2GP-PLYP-D3(BJ)": 9.5, "CCSD(T)": 9.53}, "agreement": "They agree on its sign, and span 0.16 eV (2% of ωB97M-V's).", "of_which_eV": {"zero-point": 0.02, "spin–orbit": -0.12}}, "the_ion's_relaxation_from_the_neutral's_structure_in_ωB97M-V_eV": -0.25, "the_orbital_that_is_emptied_in_ωB97M-V": {"percent_on": {"Ir 5d": 78, "F 2p": 12, "Ir 6s": 8}, "rms_radius_Å": 1.2, "without_that_electron_it_is_a": "doublet"}}, "attachment": {"vertical_electron_affinity": {"eV": {"ωB97M-V": 0.94, "PBE0-D3(BJ)": 1.01, "r²SCAN-D4": 1.07, "B2GP-PLYP-D3(BJ)": 1.06, "CCSD(T)": 1.05}, "agreement": "They agree on its sign, and span 0.13 eV (14% of ωB97M-V's).", "of_which_eV": {"spin–orbit": -0.12}}, "adiabatic_electron_affinity": {"eV": {"ωB97M-V": 2.27, "PBE0-D3(BJ)": 2.26, "r²SCAN-D4": 2.28, "B2GP-PLYP-D3(BJ)": 2.37, "CCSD(T)": 2.37}, "agreement": "They agree on its sign, and span 0.11 eV (5% of ωB97M-V's).", "of_which_eV": {"zero-point": 0.07, "spin–orbit": 0.0}}, "anion's_vertical_detachment_energy": {"eV": {"ωB97M-V": 2.48, "PBE0-D3(BJ)": 2.46, "r²SCAN-D4": 2.48, "B2GP-PLYP-D3(BJ)": 2.64, "CCSD(T)": 2.65}, "agreement": "They agree on its sign, and span 0.19 eV (8% of ωB97M-V's).", "of_which_eV": {"spin–orbit": -0.15}}, "the_ion's_relaxation_from_the_neutral's_structure_in_ωB97M-V_eV": -1.14, "the_extra_electron's_orbital_in_the_relaxed_anion_in_ωB97M-V": {"percent_on": {"Ir 5d": 66, "Ir 6s": 29}, "rms_radius_Å": 1.4, "without_that_electron_it_is_a": "triplet"}}, "breaking": {"a_threshold_is": "The least energy that an electron has to bring, for two parts at rest in their lowest forms. An ion can appear later than that, since no barrier or rate of breaking is calculated, and attachment happens only at the molecule's resonances, which aren't calculated either. A negative threshold means that the step gives out energy. To break a bond into neutrals or an ion pair, an electron usually has to excite the molecule first, which can take several eV more than the energy given. Only the breaks that are listed were calculated, and another, such as one within a ligand or the loss of H2 or HX, may need less.", "breaks": [{"parts": [{"species": "IrHF", "name": "fluorohydridoiridium", "spins": {"IrHF": "doublet", "IrHF⁺": "triplet", "IrHF⁻": "triplet"}, "in_ωB97M-V_eV": {"adiabatic ionisation energy": 9.39, "adiabatic electron affinity": 2.57}}, {"species": "H", "name": "hydrogen atom", "spins": {"H": "doublet", "H⁺": "singlet", "H⁻": "singlet"}, "in_ωB97M-V_eV": {"adiabatic ionisation energy": 13.45, "adiabatic electron affinity": 0.76}}], "thresholds": [{"bond dissociation energy at 0 K": "IrH2F → IrHF + H", "eV": {"ωB97M-V": 3.09, "PBE0-D3(BJ)": 3.08, "r²SCAN-D4": 3.23, "B2GP-PLYP-D3(BJ)": 3.12, "CCSD(T)": 3.2}, "agreement": "They agree on its sign, and span 0.15 eV (5% of ωB97M-V's).", "of_which_eV": {"zero-point": -0.24, "spin–orbit": -0.26}}, {"dissociative ionisation": "e⁻ + IrH2F → IrHF⁺ + H + 2 e⁻", "eV": {"ωB97M-V": 12.48, "PBE0-D3(BJ)": 12.42, "r²SCAN-D4": 12.53, "B2GP-PLYP-D3(BJ)": 12.53, "CCSD(T)": 12.6}, "agreement": "They agree on its sign, and span 0.18 eV (1% of ωB97M-V's).", "of_which_eV": {"zero-point": -0.22, "spin–orbit": -0.25}, "dissociation_energy_of_IrH2F⁺_into_these_in_ωB97M-V_eV": 3.0}, {"dissociative ionisation": "e⁻ + IrH2F → IrHF + H⁺ + 2 e⁻", "eV": {"ωB97M-V": 16.54, "PBE0-D3(BJ)": 16.72, "r²SCAN-D4": 16.83, "B2GP-PLYP-D3(BJ)": 16.69, "CCSD(T)": 16.8}, "agreement": "They agree on its sign, and span 0.29 eV (2% of ωB97M-V's).", "of_which_eV": {"zero-point": -0.24, "spin–orbit": -0.26}, "dissociation_energy_of_IrH2F⁺_into_these_in_ωB97M-V_eV": 7.06}, {"dissociative attachment": "e⁻ + IrH2F → IrHF⁻ + H", "eV": {"ωB97M-V": 0.52, "PBE0-D3(BJ)": 0.57, "r²SCAN-D4": 0.63, "B2GP-PLYP-D3(BJ)": 0.49, "CCSD(T)": 0.56}, "agreement": "They agree on its sign, and span 0.14 eV (27% of ωB97M-V's).", "of_which_eV": {"zero-point": -0.25, "spin–orbit": -0.28}, "dissociation_energy_of_IrH2F⁻_into_these_in_ωB97M-V_eV": 2.8}, {"dissociative attachment": "e⁻ + IrH2F → IrHF + H⁻", "eV": {"ωB97M-V": 2.33, "PBE0-D3(BJ)": 2.5, "r²SCAN-D4": 2.55, "B2GP-PLYP-D3(BJ)": 2.61, "CCSD(T)": 2.48}, "agreement": "They agree on its sign, and span 0.28 eV (12% of ωB97M-V's).", "of_which_eV": {"zero-point": -0.24, "spin–orbit": -0.26}, "dissociation_energy_of_IrH2F⁻_into_these_in_ωB97M-V_eV": 4.6}, {"ion pair": "e⁻ + IrH2F → IrHF⁺ + H⁻ + e⁻", "eV": {"ωB97M-V": 11.72, "PBE0-D3(BJ)": 11.83, "r²SCAN-D4": 11.85, "B2GP-PLYP-D3(BJ)": 12.02, "CCSD(T)": 11.88}, "agreement": "They agree on its sign, and span 0.30 eV (3% of ωB97M-V's).", "of_which_eV": {"zero-point": -0.22, "spin–orbit": -0.25}}]}, {"parts": [{"species": "IrH2", "name": "iridium dihydride", "spins": {"IrH2": "doublet", "IrH2⁺": "triplet", "IrH2⁻": "singlet"}, "in_ωB97M-V_eV": {"adiabatic ionisation energy": 8.74, "adiabatic electron affinity": 0.74}}, {"species": "F", "name": "fluorine atom", "spins": {"F": "doublet", "F⁺": "triplet", "F⁻": "singlet"}, "in_ωB97M-V_eV": {"adiabatic ionisation energy": 17.43, "adiabatic electron affinity": 3.34}}], "thresholds": [{"bond dissociation energy at 0 K": "IrH2F → IrH2 + F", "eV": {"ωB97M-V": 4.06, "PBE0-D3(BJ)": 3.94, "r²SCAN-D4": 4.17, "B2GP-PLYP-D3(BJ)": 3.98, "CCSD(T)": 4.01}, "agreement": "They agree on its sign, and span 0.23 eV (6% of ωB97M-V's).", "of_which_eV": {"zero-point": -0.12, "spin–orbit": 0.02}}, {"dissociative ionisation": "e⁻ + IrH2F → IrH2⁺ + F + 2 e⁻", "eV": {"ωB97M-V": 12.8, "PBE0-D3(BJ)": 12.7, "r²SCAN-D4": 12.98, "B2GP-PLYP-D3(BJ)": 12.78, "CCSD(T)": 12.79}, "agreement": "They agree on its sign, and span 0.28 eV (2% of ωB97M-V's).", "of_which_eV": {"zero-point": -0.12, "spin–orbit": -0.06}, "dissociation_energy_of_IrH2F⁺_into_these_in_ωB97M-V_eV": 3.32}, {"dissociative ionisation": "e⁻ + IrH2F → IrH2 + F⁺ + 2 e⁻", "eV": {"ωB97M-V": 21.49, "PBE0-D3(BJ)": 21.37, "r²SCAN-D4": 21.7, "B2GP-PLYP-D3(BJ)": 21.34, "CCSD(T)": 21.33}, "agreement": "They agree on its sign, and span 0.37 eV (2% of ωB97M-V's).", "of_which_eV": {"zero-point": -0.12, "spin–orbit": 0.02}, "dissociation_energy_of_IrH2F⁺_into_these_in_ωB97M-V_eV": 12.01}, {"dissociative attachment": "e⁻ + IrH2F → IrH2⁻ + F", "eV": {"ωB97M-V": 3.33, "PBE0-D3(BJ)": 3.12, "r²SCAN-D4": 3.26, "B2GP-PLYP-D3(BJ)": 2.96, "CCSD(T)": 2.93}, "agreement": "They agree on its sign, and span 0.40 eV (12% of ωB97M-V's).", "of_which_eV": {"zero-point": -0.14, "spin–orbit": 0.15}, "dissociation_energy_of_IrH2F⁻_into_these_in_ωB97M-V_eV": 5.6}, {"dissociative attachment": "e⁻ + IrH2F → IrH2 + F⁻", "eV": {"ωB97M-V": 0.73, "PBE0-D3(BJ)": 0.72, "r²SCAN-D4": 0.88, "B2GP-PLYP-D3(BJ)": 0.62, "CCSD(T)": 0.66}, "agreement": "They agree on its sign, and span 0.26 eV (36% of ωB97M-V's).", "of_which_eV": {"zero-point": -0.12, "spin–orbit": 0.02}, "dissociation_energy_of_IrH2F⁻_into_these_in_ωB97M-V_eV": 3.0}, {"ion pair": "e⁻ + IrH2F → IrH2⁺ + F⁻ + e⁻", "eV": {"ωB97M-V": 9.47, "PBE0-D3(BJ)": 9.48, "r²SCAN-D4": 9.69, "B2GP-PLYP-D3(BJ)": 9.42, "CCSD(T)": 9.44}, "agreement": "They agree on its sign, and span 0.27 eV (3% of ωB97M-V's).", "of_which_eV": {"zero-point": -0.12, "spin–orbit": -0.06}}]}], "notes": ["In ωB97M-V the lowest dissociative ionisation here is e⁻ + IrH2F → IrHF⁺ + H + 2 e⁻, at 12.48 eV. It's the lowest in the other methods too.", "In ωB97M-V the lowest dissociative attachment here is e⁻ + IrH2F → IrHF⁻ + H, at 0.52 eV. It's the lowest in the other methods too."]}, "structures": [{"species": "IrH2F", "spin": "singlet", "spins_relaxed": ["singlet", "triplet", "quintet"], "electronic_energies_of_other_low_spins_over_this_one_eV": {"triplet": {"ωB97M-V": 0.27, "PBE0-D3(BJ)": 0.24, "r²SCAN-D4": 0.25, "B2GP-PLYP-D3(BJ)": 0.34}}, "starts_relaxed": {"by the learned potential": 30, "by DFT": 16}, "in_ωB97X-D3(BJ)": {"parts": [{"part": "Ir", "count": 1, "Hirshfeld_charge_e": 0.26}, {"part": "H", "count": 2, "distances_Å": {"Ir–H": 1.534}, "Hirshfeld_charge_e": -0.01}, {"part": "F", "count": 1, "distances_Å": {"Ir–F": 1.864}, "Hirshfeld_charge_e": -0.24}], "angles_degrees": {"F–Ir–H": [106], "H–Ir–H": [87]}, "zero_point_energy_eV": 0.459, "harmonic_wavenumbers_cm⁻¹": "481 520 686 799 2443 2482", "atoms_Å": "Ir 0.000 0.000 0.000; H -0.266 1.251 -0.846; H -0.741 0.710 1.141; F 1.808 0.060 0.448"}}, {"species": "IrH2F⁺", "spin": "doublet", "⟨S²⟩_in_ωB97M-V": 0.75, "spins_relaxed": ["doublet", "quartet"], "electronic_energies_of_other_low_spins_over_this_one_eV": {"quartet": {"ωB97M-V": 0.44, "PBE0-D3(BJ)": 0.49, "r²SCAN-D4": 0.64, "B2GP-PLYP-D3(BJ)": 0.53}}, "starts_relaxed": {"by the learned potential": 28, "by DFT": 15}, "in_ωB97X-D3(BJ)": {"parts": [{"part": "Ir", "count": 1, "Hirshfeld_charge_e": 0.84, "Hirshfeld_spin": 0.85}, {"part": "H", "count": 2, "distances_Å": {"Ir–H": 1.531}, "Hirshfeld_charge_e": 0.1, "Hirshfeld_spin": 0.0}, {"part": "F", "count": 1, "distances_Å": {"Ir–F": 1.794}, "Hirshfeld_charge_e": -0.05, "Hirshfeld_spin": 0.16}], "angles_degrees": {"F–Ir–H": [95], "H–Ir–H": [73]}, "zero_point_energy_eV": 0.477, "harmonic_wavenumbers_cm⁻¹": "542 644 775 808 2442 2482", "atoms_Å": "Ir 0.000 0.000 0.000; H -0.212 1.390 -0.604; H -0.590 0.876 1.108; F 1.706 0.300 0.467"}}, {"species": "IrH2F⁻", "spin": "doublet", "⟨S²⟩_in_ωB97M-V": 0.75, "spins_relaxed": ["doublet", "quartet"], "starts_relaxed": {"by the learned potential": 24, "by DFT": 9}, "in_ωB97X-D3(BJ)": {"parts": [{"part": "Ir", "count": 1, "Hirshfeld_charge_e": -0.33, "Hirshfeld_spin": 0.96}, {"part": "H", "count": 2, "distances_Å": {"Ir–H": 1.568}, "Hirshfeld_charge_e": -0.12, "Hirshfeld_spin": 0.0}, {"part": "F", "count": 1, "distances_Å": {"Ir–F": 2.017}, "Hirshfeld_charge_e": -0.43, "Hirshfeld_spin": 0.04}], "angles_degrees": {"F–Ir–H": [144, 145], "H–Ir–H": [67]}, "zero_point_energy_eV": 0.385, "harmonic_wavenumbers_cm⁻¹": "113 265 462 839 2238 2295", "atoms_Å": "Ir 0.000 0.000 0.000; H -0.983 0.801 -0.922; H -1.228 0.582 0.787; F 1.901 -0.653 0.165"}}], "notes_on_the_results": {"doubts": ["ωB97M-V is 0.39 eV from CCSD(T) for e⁻ + IrH2F → IrH2⁻ + F, so the main value is unsure.", "The quartet of IrHF lies too close to its doublet to be sure of its spin.", "The methods disagree on the spin of IrH2⁻: the triplet is lower in ωB97M-V, by up to 0.03 eV. The relaxed IrH2⁻ is taken as the singlet in every method."]}, "run_times": ["search over shapes, conformers and spins, with the learned potential OrbMol-v2, 3 runs (3 to 4 atoms): 12 to 19 s each on 4 vCPUs (AMD EPYC).", "ωB97X-D3(BJ) relaxations of a neutral species, with its vibrations, and its single points in four functionals and with spin–orbit coupling, and its ions at that structure, its Hartree–Fock orbitals and its dipole in small fields, in PySCF, 5 runs (1 to 4 atoms): 6 to 491 s each on 4 vCPUs (AMD EPYC).", "CCSD(T) in a quadruple-zeta basis, in PySCF, 6 runs (3 to 4 atoms): 87 to 308 s each on 8 vCPUs (AMD EPYC, Intel Xeon).", "search over the ions' shapes, conformers and spins, with the learned potential OrbMol-v2, 3 runs (3 to 4 atoms): 21 to 25 s each on 4 vCPUs (AMD EPYC).", "ωB97X-D3(BJ) relaxations of a cation, with its vibrations, and its single points in four functionals and with spin–orbit coupling, in PySCF, 5 runs (1 to 4 atoms): 4 to 519 s each on 4 vCPUs (AMD EPYC).", "ωB97X-D3(BJ) relaxations of an anion, with its vibrations, and its single points in four functionals and with spin–orbit coupling, in PySCF, 5 runs (1 to 4 atoms): 4 to 497 s each on 4 vCPUs (AMD EPYC).", "CCSD(T) in a quadruple-zeta basis, in PySCF, 9 runs (1 to 3 atoms): 4 to 152 s each on 4 vCPUs (AMD EPYC, Intel Xeon)."]}